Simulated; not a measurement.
{"property": "charge levels of a point defect", "host": "wurtzite AlN", "formula": "AlN", "space_group": "P6_3mc", "defect": "Be on a site of Al", "symbol": "Be_Al", "method": "The defects' values and the gaps are calculated by DFT, and not measured. The main ones are the hybrid HSE06's, with PBE0's and r²SCAN's beside them where those were obtained. The program is the DFT code, a plane-wave PAW code, at 420 eV, with one mean-value k-point in each supercell. In every functional the cell is held at r²SCAN's lattice, and the host's sites and the distances between them are r²SCAN's. At each charge r²SCAN relaxed many starts in the small cell (sites, bonds made or broken, spins and random moves), and the best of those in the main cell. HSE06 then relaxed the best few at the charges that might be stable, with further starts where a carrier might settle on one atom. PBE0, whose gap is wider, relaxed HSE06's lowest states again. Charged cells have Kumagai and Oba's correction (Phys. Rev. B 89, 195205), by our own code, with the static permittivity. Band edges are the perfect crystal's in the same functional, a hybrid's from a coarse mesh plus r²SCAN's change to a fine one, and they aren't shifted to the measured gap. As a check of the size, r²SCAN's lowest structures were relaxed again in the large cell. There is no spin–orbit coupling, dispersion term or vibrational energy. Each run's spin is collinear and fixed. Open shells with no net spin were tried only on dangling bonds in a covalent crystal, or where some moments had turned over by themselves. Holes on separate anions were mostly tried only with parallel spins, so their net spin is undecided.", "known_error": "Against 60 measured levels of pairs, most of them in Si and none a deep one in an oxide, this method's HSE06 missed by 0.09 eV on average and by at most 0.42, so close levels or spins may be in the wrong order, and 14 of the 60 came out metastable or at or beyond a band's edge. Against 18 measured binding energies HSE06 missed by 0.21 eV on average and by at most 0.74, nearly always binding too strongly. Other functionals' values weren't checked against measurements. Levels in wide-gap oxides and nitrides are probably less sure, since they move with the share of exact exchange. The large cell moved about 95% of r²SCAN's levels and bindings by 0.09 eV or less, though it tends to move a layered host's further. Searching 61 defects again, with three times the random moves, found a lower state in HSE06 for 5 of them, by 0.2 to 0.5 eV, and at 7 of 183 stable charges.", "definitions": "Each charge has the lowest sites, shape and spin that were found for it, so a level may join states on unlike sites. Levels are thermodynamic. Stable charges, structures and unlabelled values are HSE06's. A level at or just beyond an edge is of a localised state, and may lie inside the real gap, above all where HSE06's is too narrow. Another functional's values are for the same charges, from its own valence band, and may lie outside its own gap. They're left out where no such state was obtained in it, or its lowest isn't counted. A state isn't counted if a carrier has over 30% of its weight spread on the far half of the atoms, so shallow, hydrogen-like levels are missing, and such a donor or acceptor shows as charged across the gap. Nor is one in which the host breaks down at an extreme charge, by joining its anions with more holes than the parts bring or by further atoms leaving their sites, though most that have a milder charge's shape do count, as do most pairs with v_O at +2. Such states weren't searched in full. A state's energy is its cell's less the perfect cell's, with its electrons exchanged at the valence band's top and no reservoir for its atoms. Its nearest atoms are in Å from its middle. An atom's moment is the spin in its share of the cell, which can be a neighbour's dangling bond's. A small v is a vacancy.", "notes_with_values_in_HSE06_unless_they_name_another_method": [], "band_gap_eV": {"HSE06": 5.6, "PBE0": 6.32, "r2SCAN": 4.88}, "stable_charges_in_HSE06": [0, -1], "charge_transition_levels": [{"transition": "(0/-1)", "above_valence_band_eV": {"HSE06": 1.01, "PBE0": 1.39, "r2SCAN": 0.52, "r2SCAN_in_the_large_cell": 0.52}, "below_conduction_band_in_HSE06_eV": 4.58}], "states": [{"method": "HSE06", "charge": 1, "stable_for_fermi_levels_eV": null, "net_spin_μB": 2, "structure": "One Be lies 0.51 Å from a 4-fold site of Al, with 2 N at 1.60 Å. Its largest moments, in μB, are 0.74 on N and 0.71 on N.", "energy_eV": {"HSE06": 448.787}, "of_which_Kumagai_Oba_correction_eV": 0.144}, {"method": "HSE06", "charge": 0, "stable_for_fermi_levels_eV": [0.0, 1.01], "net_spin_μB": 1, "structure": "One Be lies 0.42 Å from a 4-fold site of Al, with 3 N at 1.72 Å. Its largest moments, in μB, are 0.76 on N.", "energy_eV": {"HSE06": 448.506}, "of_which_Kumagai_Oba_correction_eV": 0, "nearest_atoms": ["Be 0.00 0.00 0.00", "N 0.00 -1.71 -0.16", "N -1.48 0.85 -0.16", "N 1.48 0.85 -0.16", "N 0.00 0.00 2.57"], "next_state_found": {"method": "HSE06", "higher_by_eV": {"HSE06": 0.07}, "net_spin_μB": 1, "structure": "One Be lies 0.42 Å from a 4-fold site of Al, with 3 N at 1.71 Å. Its largest moments, in μB, are 0.78 on N."}}, {"method": "HSE06", "charge": -1, "stable_for_fermi_levels_eV": [1.01, 5.6], "net_spin_μB": 0, "structure": "One Be lies on a 4-fold site of Al, with 4 N at 1.83 to 1.84 Å.", "energy_eV": {"HSE06": 449.52}, "of_which_Kumagai_Oba_correction_eV": 0.26, "nearest_atoms": ["Be 0.00 0.00 0.00", "N 0.00 0.00 1.83", "N 0.00 1.74 -0.59", "N -1.51 -0.87 -0.59", "N 1.51 -0.87 -0.59"]}, {"method": "HSE06", "charge": -2, "stable_for_fermi_levels_eV": null, "net_spin_μB": 1, "structure": "One Be lies on a 4-fold site of Al, with 4 N at 1.82 to 1.86 Å. No atom near it has a moment of 0.1 μB.", "energy_eV": {"HSE06": 456.327}, "of_which_Kumagai_Oba_correction_eV": 0.88}], "search": {"charges_tried": [-3, -2, -1, 0, 1, 2, 3], "r2SCAN_relaxations_in_the_small_cell": 457, "r2SCAN_relaxations_in_the_main_cell": 39, "HSE06_relaxations": 12}, "host_crystal": {"lattice": "relaxed in r²SCAN", "primitive_cell_Å": ["3.1066 0.0000 0.0000", "-1.5533 2.6904 0.0000", "0.0000 0.0000 4.9785"], "atoms_Å": ["Al 0.0000 1.7936 0.0010", "Al 1.5533 0.8968 2.4902", "N 0.0000 1.7936 1.9008", "N 1.5533 0.8968 4.3900"], "static_permittivity_in_r2SCAN_xx_yy_zz": [7.7, 7.7, 9.1], "supercells": {"small": {"atoms": 72, "nearest_image_Å": 9.6}, "main": {"atoms": 160, "nearest_image_Å": 12.4, "matrix": [[-4, 0, 0], [1, -2, 2], [2, 5, 0]], "k_point": [0.188, 0.145, 0.25]}, "large": {"atoms": 320, "nearest_image_Å": 15.9}}}, "run_times": ["search of many r²SCAN relaxations, four at a time, in the small cell, 7 runs (72 atoms): 275 to 1,538 s each on 16 vCPUs (AMD EPYC).", "r²SCAN relaxation, in the main cell, 40 runs: 26 to 175 s each on 8 vCPUs (AMD EPYC).", "HSE06 band edges, in the primitive cell (4 atoms): 8 s on 32 vCPUs (AMD EPYC).", "r²SCAN band edges, in the primitive cell, 2 runs (4 atoms): 6 to 10 s each on 32 vCPUs (AMD EPYC).", "HSE06 relaxation, in the main cell, 13 runs: 5 to 17 s each on one H100.", "r²SCAN relaxation, in the large cell: 29 s on 32 vCPUs (AMD EPYC).", "r²SCAN relaxation, in the large cell, 3 runs: 4 to 6 s each on one H100.", "PBE0 relaxation, in the main cell, 4 runs: 4 to 9 s each on one H100.", "PBE0 band edges, in the primitive cell (4 atoms): 9 s on 32 vCPUs (AMD EPYC)."]}